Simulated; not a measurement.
{"subject": "Diffusion of Al in place of Si, with one Si vacancy, along the coincidence interface of tetragonal MoSi2(110) with Ta-terminated WC-type TaN(0001)", "series": ["Vacancies, alone or with a guest, diffusing along the coincidence interface of tetragonal MoSi2(110) with Ta-terminated WC-type TaN(0001), in which the moving element changes", "Diffusion of Al in place of Si, with one Si vacancy, along interfaces of MoSi2 (C11b), in which the liner or cap changes"], "method": "Plane-wave PAW r²SCAN, at a cutoff of 510 eV, with no spin–orbit coupling, zero-point energy, tunnelling or entropy. The periodic cell has 135 sites and one defect, 9.0 Å from its images. Its size is fixed, as are the atoms at its second interface, 13.6 Å away through the MoSi2 and 11.1 Å on the other side. The perfect crystal's cell has 81 sites, and meshes that are about as dense. The perfect crystal's lowest form was also relaxed in r²SCAN in a cell of 432 sites. That changes its lowest energy by -0.74 eV in r²SCAN, -0.63 eV in PBEsol and -0.62 eV in RPBE, and the segregation energies count from there. The perfect crystal's barriers are still the smaller cell's. A learned potential proposed the defect's forms and the hops between them, some of several atoms at once, from 4.5 Å into the MoSi2, where heights are negative, to 1.0 Å beyond the interface. The guest wasn't tried on the sites of the TaN or inside that, where it may lie lower. An optimiser of ours then relaxed on r²SCAN's forces the forms that might be lowest, and the forms and saddles of the lowest routes, aiming at 0.03 eV/Å, on 6 k-points and with a Gaussian smearing of 0.25 eV. Those runs had no spin. It passed by those of the host's hops that the potential, corrected by the case's DFT results, put about 0.3 eV or more under their route's top. Hops in which atoms pass from site to site in a ring round the cell, or that take an antisite about half its width from the rest of the defect, were left out. Each relaxed hop was traced from end to end, in steps that move no atom by more than about 1 Å, so a short one may have no points but its ends and its top. No frequencies were calculated. Each energy is a single point on 34 k-points, with a search for lower electronic states, extrapolated from a smearing of 0.15 eV. There the program solves a few k-points and interpolates to the rest, and the search's trials take a coarser mesh. The other methods are such single points on r²SCAN's deciding structures, on 34 k-points, scaled to their own volume of MoSi2: PBEsol (480 eV, lengths × 0.9978) and RPBE (480 eV, lengths × 1.0101). Lengths, charges and moments are r²SCAN's. A route is a chain of hops that carries Al on without end, at least partly along the named direction, and its migration barrier is its highest point over that defect's lowest form. A guest and its vacancy or extra atom travel together, within about half the cell's width, so routes on which they part are left out. Of the host's atoms only Si was sent from site to site, so forms and routes with antisites weren't sought, though any that turned up count. They could raise or lower the barrier. Each migration barrier counts from the lowest state in its own cell, so where the interface binds the mover it can have a higher one than the crystal and still carry more.", "known_errors": "In random cases without a gap, a second search, twice as hard and on another potential, changed the easiest direction's value by 0.03 eV on average (2% of the mean value), and by over 0.1 eV in 4 of 32, and the other direction's by 0.02 eV on average (1% of the mean value), and by over 0.1 eV in 3 of 32. In tests, mostly of metals' grain boundaries, a new search in a cell of about twice the area changed the easiest direction's value by 0.15 eV on average (8% of the mean value), and by over 0.1 eV in 7 of 12, and the other direction's by 0.13 eV on average (6% of the mean value), and by over 0.1 eV in 3 of 11. One ordered boundary or interface at 0 K isn't a real one, which is more disordered and has many routes. In MoSi2 and WSi2 a defect's energy can converge slowly with the cell's size. So a weak binding's sign may differ at a lower coverage. ", "lab_check": "This sort missed its lab check, of activation energies along wires' interfaces. Differences between liners or caps were off by 0.39 eV, or 128% of their measured size. Real liners and caps are often amorphous, and ours are crystals.", "clean_interface": {"method": "r²SCAN", "surface_cells_of_wire_and_partner": [4, 9], "angle_between_their_shortest_lattice_vectors_deg": 0.1, "wire_strain_percent": 0, "partner_principal_strains_percent": [2.8, 2.5], "wire_thickness_A": 13.6, "partner_thickness_A": 11.0, "wire_atoms_in_a_full_layer": 12, "wire_atoms_added_at_the_interface": 0, "wires_outer_layers": [{"atoms": 12, "spacing_from_the_partners_first_layer_A": 2.36}], "pairs_across_the_interface": {"Mo-N": {"shortest_A": 3.85}, "Mo-Ta": {"shortest_A": 2.56, "within_3.89_A": {"pairs_per_nm2": 24.0, "mean_A": 3.26}}, "Si-N": {"shortest_A": 3.72}, "Si-Ta": {"shortest_A": 2.53, "within_3.37_A": {"pairs_per_nm2": 25.4, "mean_A": 2.82}}}, "work_of_separation_J_m2": 4.58, "work_of_parting_one_layer_within_the_wire_J_m2": 3.77, "found_by": "learned potentials' searches over translations and the number of the wire's formula units, with the lowest forms relaxed in r²SCAN. The orientation and termination were chosen, and the interface was kept sharp."}, "in_the_perfect_crystal": [{"defect": "Al in place of Si, with one Si vacancy", "searched": {"PET-MAD": {"starts": 42, "forms": 11, "paths": 26}, "r²SCAN": {"forms": 10, "paths": 2, "further_tops_looked_at": 1}}, "forms": [{"form": "A", "Al": {"neighbours_A": {"Si": [2.56, 2.56, 2.64, 2.72, 2.95, 2.95, 3.31, 3.31], "Mo": [2.6, 2.63, 2.7, 2.7, 2.83]}, "next_atom_beyond_those_A": 4.03, "Voronoi_volume_A3": 15.2, "from_the_nearest_Si_site_A": 0.2, "Bader_charge_e": 1.85}, "emptiest_Si_site_before_it_was_emptied": {"neighbours_A": {"Si": [2.58, 2.63, 2.63, 2.63, 2.63, 3.2, 3.2, 3.2, 3.2], "Mo": [2.6, 2.6, 2.6, 2.6, 2.62]}, "next_atom_beyond_those_A": 4.11, "Voronoi_volume_A3": 13.4}, "nearest_atom_to_that_site_now_A": 2.43, "Al_to_that_A": 2.43, "over_the_lowest_form_eV": {"r²SCAN": 0.0}}, {"form": "B", "Al": {"neighbours_A": {"Si": [2.59, 2.61, 2.62, 2.62, 2.62, 3.17, 3.18, 3.18, 3.19], "Mo": [2.63, 2.65, 2.66, 2.66, 2.66]}, "next_atom_beyond_those_A": 4.12, "Voronoi_volume_A3": 13.6, "from_the_nearest_Si_site_A": 0.02, "Bader_charge_e": 1.95}, "emptiest_Si_site_before_it_was_emptied": {"neighbours_A": {"Si": [2.58, 2.63, 2.63, 2.63, 2.63, 3.2, 3.2, 3.2, 3.2], "Mo": [2.6, 2.6, 2.6, 2.6, 2.62]}, "next_atom_beyond_those_A": 4.11, "Voronoi_volume_A3": 13.4}, "nearest_atom_to_that_site_now_A": 2.46, "Al_to_that_A": 6.41, "over_the_lowest_form_eV": {"r²SCAN": 0.04}}, {"form": "C", "Al": {"neighbours_A": {"Si": [2.59, 2.61, 2.61, 2.62, 2.65, 3.15, 3.15, 3.2, 3.2], "Mo": [2.61, 2.64, 2.67, 2.67, 2.68]}, "next_atom_beyond_those_A": 4.12, "Voronoi_volume_A3": 13.6, "from_the_nearest_Si_site_A": 0.04, "Bader_charge_e": 1.95}, "emptiest_Si_site_before_it_was_emptied": {"neighbours_A": {"Si": [2.58, 2.63, 2.63, 2.63, 2.63, 3.2, 3.2, 3.2, 3.2], "Mo": [2.6, 2.6, 2.6, 2.6, 2.62]}, "next_atom_beyond_those_A": 4.11, "Voronoi_volume_A3": 13.4}, "nearest_atom_to_that_site_now_A": 2.45, "Al_to_that_A": 4.48, "over_the_lowest_form_eV": {"r²SCAN": 0.06}}, {"form": "D", "Al": {"neighbours_A": {"Si": [2.57, 2.57, 2.57, 2.63, 2.63, 3.17, 3.17, 3.28], "Mo": [2.64, 2.64, 2.65, 2.68, 2.68]}, "next_atom_beyond_those_A": 4.01, "Voronoi_volume_A3": 13.7, "from_the_nearest_Si_site_A": 0.05, "Bader_charge_e": 1.93}, "emptiest_Si_site_before_it_was_emptied": {"neighbours_A": {"Si": [2.58, 2.63, 2.63, 2.63, 2.63, 3.2, 3.2, 3.2, 3.2], "Mo": [2.6, 2.6, 2.6, 2.6, 2.62]}, "next_atom_beyond_those_A": 4.11, "Voronoi_volume_A3": 13.4}, "nearest_atom_to_that_site_now_A": 2.46, "Al_to_that_A": 3.16, "over_the_lowest_form_eV": {"r²SCAN": 0.18}}], "main_hops": [{"hop": 1, "between_forms": ["A", "A"], "atoms_that_move_A": [["Al", 2.23]], "Al_at_the_top": {"neighbours_A": {"Mo": [2.43, 2.43], "Si": [2.58, 2.58, 2.58, 2.58]}, "next_atom_beyond_those_A": 3.23, "Voronoi_volume_A3": 16.6, "Bader_charge_e": 1.91}, "top_over_its_two_ends_eV": {"r²SCAN": [0.51, 0.51]}, "top_over_the_lowest_form_eV": {"r²SCAN": 0.51}}, {"hop": 2, "between_forms": ["A", "D"], "atoms_that_move_A": [["Si", 2.35]], "Si_at_the_top": {"neighbours_A": {"Mo": [2.36, 2.38], "Si": [2.54, 2.58, 2.65], "Al": [2.61]}, "next_atom_beyond_those_A": 3.1, "Voronoi_volume_A3": 16.5, "Bader_charge_e": -0.12}, "top_over_its_two_ends_eV": {"r²SCAN": [0.6, 0.42]}, "top_over_the_lowest_form_eV": {"r²SCAN": 0.6}}], "lowest_route_in_any_direction": {"hops_in_a_repeat": 10, "repeat_A": 4.53, "highest_hop": 2, "migration_barrier_eV": {"r²SCAN": 0.6, "PBEsol": 0.62, "RPBE": 0.56}}}], "at_the_interface": [{"defect": "Al in place of Si, with one Si vacancy", "searched": {"PET-MAD": {"starts": 272, "forms": 238, "paths": 520}, "r²SCAN": {"forms": 39, "paths": 19, "further_tops_looked_at": 31}}, "forms": [{"form": "A", "Al": {"height_A": -1.13, "neighbours_A": {"Mo": [2.55, 2.57, 2.74, 3.03], "Si": [2.57, 2.68, 2.76, 2.93], "Ta": [2.79, 2.79]}, "next_atom_beyond_those_A": 3.2, "Voronoi_volume_A3": 16.1, "from_the_nearest_Si_site_A": 0.51, "Bader_charge_e": 1.59}, "emptiest_Si_site_before_it_was_emptied": {"height_A": -1.43, "neighbours_A": {"Mo": [2.44, 2.54, 2.57, 2.72], "Si": [2.45, 2.57, 2.58, 2.67, 3.0, 3.06], "Ta": [2.53]}, "next_atom_beyond_those_A": 3.82, "Voronoi_volume_A3": 13.2}, "nearest_atom_to_that_site_now_A": 2.17, "Al_to_that_A": 2.17, "over_the_lowest_form_eV": {"r²SCAN": 0.0}}, {"form": "B", "Al": {"height_A": -1.14, "neighbours_A": {"Si": [2.56, 2.69, 2.8, 2.81], "Mo": [2.63, 2.67, 2.69, 2.73], "Ta": [2.75, 2.81]}, "next_atom_beyond_those_A": 3.14, "Voronoi_volume_A3": 15.2, "from_the_nearest_Si_site_A": 0.11, "Bader_charge_e": 1.7}, "emptiest_Si_site_before_it_was_emptied": {"height_A": -1.43, "neighbours_A": {"Mo": [2.44, 2.54, 2.57, 2.72], "Si": [2.45, 2.57, 2.58, 2.67, 3.0, 3.06], "Ta": [2.53]}, "next_atom_beyond_those_A": 3.82, "Voronoi_volume_A3": 13.2}, "nearest_atom_to_that_site_now_A": 2.05, "Al_to_that_A": 4.35, "over_the_lowest_form_eV": {"r²SCAN": 0.05}}, {"form": "C", "Al": {"height_A": -1.14, "neighbours_A": {"Si": [2.56, 2.73, 2.78, 2.97], "Mo": [2.56, 2.57, 2.75, 2.94], "Ta": [2.76, 2.84, 3.11]}, "next_atom_beyond_those_A": 3.35, "Voronoi_volume_A3": 16.0, "from_the_nearest_Si_site_A": 0.16, "Bader_charge_e": 1.54}, "emptiest_Si_site_before_it_was_emptied": {"height_A": -1.43, "neighbours_A": {"Mo": [2.44, 2.54, 2.57, 2.72], "Si": [2.45, 2.57, 2.58, 2.67, 3.0, 3.06], "Ta": [2.53]}, "next_atom_beyond_those_A": 3.82, "Voronoi_volume_A3": 13.2}, "nearest_atom_to_that_site_now_A": 2.04, "Al_to_that_A": 2.43, "over_the_lowest_form_eV": {"r²SCAN": 0.06}}, {"form": "D", "Al": {"height_A": -1.15, "neighbours_A": {"Mo": [2.56, 2.61, 2.68, 3.01], "Si": [2.59, 2.6, 2.76, 2.93], "Ta": [2.72, 2.89]}, "next_atom_beyond_those_A": 3.3, "Voronoi_volume_A3": 16.1, "from_the_nearest_Si_site_A": 0.24, "Bader_charge_e": 1.53}, "emptiest_Si_site_before_it_was_emptied": {"height_A": -1.43, "neighbours_A": {"Mo": [2.44, 2.58, 2.62, 2.69], "Si": [2.45, 2.52, 2.58, 2.65, 3.02, 3.04], "Ta": [2.53]}, "next_atom_beyond_those_A": 3.84, "Voronoi_volume_A3": 13.2}, "nearest_atom_to_that_site_now_A": 2.26, "Al_to_that_A": 2.35, "over_the_lowest_form_eV": {"r²SCAN": 0.08}}, {"form": "E", "Al": {"height_A": -1.11, "neighbours_A": {"Si": [2.6, 2.64, 2.64, 2.66], "Mo": [2.61, 2.65, 2.68, 2.71], "Ta": [2.72, 2.83]}, "next_atom_beyond_those_A": 3.21, "Voronoi_volume_A3": 14.6, "from_the_nearest_Si_site_A": 0.11, "Bader_charge_e": 1.68}, "emptiest_Si_site_before_it_was_emptied": {"height_A": -3.44, "neighbours_A": {"Mo": [2.59, 2.6, 2.61, 2.62, 2.62], "Si": [2.6, 2.6, 2.63, 2.64, 2.67, 3.04, 3.21, 3.22, 3.29]}, "next_atom_beyond_those_A": 3.99, "Voronoi_volume_A3": 13.4}, "nearest_atom_to_that_site_now_A": 2.48, "Al_to_that_A": 4.62, "over_the_lowest_form_eV": {"r²SCAN": 1.48}}, {"form": "F", "Al": {"height_A": -1.49, "neighbours_A": {"Si": [2.43, 2.59, 2.62, 2.62, 2.9, 3.03], "Mo": [2.47, 2.58, 2.62, 2.67], "Ta": [2.6]}, "next_atom_beyond_those_A": 3.91, "Voronoi_volume_A3": 13.3, "from_the_nearest_Si_site_A": 0.27, "Bader_charge_e": 1.72}, "emptiest_Si_site_before_it_was_emptied": {"height_A": -1.1, "neighbours_A": {"Si": [2.52, 2.67, 2.68, 2.78], "Mo": [2.56, 2.57, 2.6, 2.7], "Ta": [2.71, 2.71]}, "next_atom_beyond_those_A": 3.15, "Voronoi_volume_A3": 14.0}, "nearest_atom_to_that_site_now_A": 2.09, "Al_to_that_A": 4.41, "over_the_lowest_form_eV": {"r²SCAN": 1.49}}, {"form": "G", "Al": {"height_A": -1.12, "neighbours_A": {"Si": [2.58, 2.61, 2.65, 2.65, 3.16], "Mo": [2.62, 2.68, 2.68, 2.75], "Ta": [2.7, 2.88]}, "next_atom_beyond_those_A": 3.34, "Voronoi_volume_A3": 14.6, "from_the_nearest_Si_site_A": 0.21, "Bader_charge_e": 1.73}, "emptiest_Si_site_before_it_was_emptied": {"height_A": -3.42, "neighbours_A": {"Mo": [2.54, 2.6, 2.6, 2.61, 2.63], "Si": [2.58, 2.6, 2.62, 2.66, 2.69, 3.21, 3.21, 3.31, 3.31]}, "next_atom_beyond_those_A": 4.09, "Voronoi_volume_A3": 13.5}, "nearest_atom_to_that_site_now_A": 2.29, "Al_to_that_A": 4.05, "over_the_lowest_form_eV": {"r²SCAN": 1.55}}], "main_hops": [{"hop": 1, "between_forms": ["one that isn't listed", "G"], "atoms_that_move_A": [["Si", 2.44]], "Si_at_the_top": {"height_A": -3.19, "neighbours_A": {"Mo": [2.37, 2.38, 2.83], "Si": [2.48, 2.55, 2.69, 2.86]}, "next_atom_beyond_those_A": 3.05, "Voronoi_volume_A3": 16.4, "Bader_charge_e": 0.06}, "top_over_the_lowest_form_eV": {"r²SCAN": 1.99}}, {"hop": 2, "between_forms": ["one that isn't listed", "one that isn't listed"], "atoms_that_move_A": [["Si", 2.81]], "Si_at_the_top": {"height_A": -2.23, "neighbours_A": {"Mo": [2.34, 2.36], "Si": [2.47, 2.5]}, "next_atom_beyond_those_A": 2.77, "Voronoi_volume_A3": 16.5, "Bader_charge_e": 0.11}, "top_over_the_lowest_form_eV": {"r²SCAN": 2.02}}, {"hop": 3, "between_forms": ["C", "F"], "atoms_that_move_A": [["Si", 2.47], ["Al", 2.23]], "Al_at_the_top": {"height_A": -1.44, "neighbours_A": {"Si": [2.43, 2.68, 2.68, 2.73], "Mo": [2.5, 2.54, 2.58], "Ta": [2.63]}, "next_atom_beyond_those_A": 3.05, "Voronoi_volume_A3": 15.0, "Bader_charge_e": 1.58}, "top_over_its_two_ends_eV": {"r²SCAN": [1.96, 0.53]}, "top_over_the_lowest_form_eV": {"r²SCAN": 2.02}}, {"hop": 4, "between_forms": ["E", "G"], "atoms_that_move_A": [["Si", 2.43]], "Si_at_the_top": {"height_A": -3.2, "neighbours_A": {"Mo": [2.36, 2.38, 2.84], "Si": [2.49, 2.6, 2.7, 2.83]}, "next_atom_beyond_those_A": 3.09, "Voronoi_volume_A3": 16.4, "Bader_charge_e": 0.08}, "top_over_its_two_ends_eV": {"r²SCAN": [0.56, 0.49]}, "top_over_the_lowest_form_eV": {"r²SCAN": 2.05}}], "lowest_route_along_[-111]": {"hops_in_a_repeat": 29, "repeat_A": {"[-111]": 4.54, "the normal to [-111]": 7.84}, "highest_hop": 4, "migration_barrier_eV": {"r²SCAN": 2.05, "PBEsol": 2.06, "RPBE": 1.89}}, "lowest_route_along_the_normal_to_[-111]": {"hops_in_a_repeat": 29, "repeat_A": {"[-111]": 4.54, "the normal to [-111]": 7.84}, "highest_hop": 4, "migration_barrier_eV": {"r²SCAN": 2.05, "PBEsol": 2.06, "RPBE": 1.89}}}], "result": {"in the perfect crystal": {"migration_barrier_eV": {"r²SCAN": 0.6, "PBEsol": 0.62, "RPBE": 0.56}}, "along [-111]": {"migration_barrier_eV": {"r²SCAN": 2.05, "PBEsol": 2.06, "RPBE": 1.89}}, "along the normal to [-111]": {"migration_barrier_eV": {"r²SCAN": 2.05, "PBEsol": 2.06, "RPBE": 1.89}}, "segregation_energy_eV_negative_if_bound": {"r²SCAN": -1.54, "PBEsol": -1.47, "RPBE": -1.38}, "easiest_top_over_the_lowest_state_in_the_perfect_crystal_eV": {"r²SCAN": 0.51, "PBEsol": 0.59, "RPBE": 0.51}, "easiest_direction_less_the_perfect_crystal_eV": {"r²SCAN": 1.44, "PBEsol": 1.44, "RPBE": 1.34}, "agreement": "The methods agree on the sign. In r²SCAN, PBEsol and RPBE the migration barrier is higher along the interface. They span 0.10 eV, or 7% of the largest.", "with_the_segregation_energy_counted": {"about": "That difference plus the segregation energy is the change in the activation energy of the flux that this defect carries, while it's dilute and in equilibrium with the perfect crystal. A strongly bound one soon fills its sites, and then gains less. Another defect may carry more.", "easiest_direction_less_the_perfect_crystal_eV": {"r²SCAN": -0.09, "PBEsol": -0.03, "RPBE": -0.04}, "agreement": "In r²SCAN that flux has a lower activation energy along the interface. In PBEsol and RPBE the difference is within 0.05 eV of zero. They span 0.06 eV, or 67% of the largest."}, "log10_rates": {"about": "The common logarithm of (kT/h) exp(−E/kT), per second, with that migration barrier as E. The prefactor is assumed, and entropies and correlation are left out, so it may be off by a few powers of ten. It's for a defect that is already there.", "at_100_C": {"easiest direction": {"r²SCAN": -14.8, "PBEsol": -14.9, "RPBE": -12.6, "spread": 2.3}, "perfect crystal": {"r²SCAN": 4.8, "PBEsol": 4.5, "RPBE": 5.3, "spread": 0.8}}, "at_400_C": {"easiest direction": {"r²SCAN": -2.2, "PBEsol": -2.3, "RPBE": -1.0, "spread": 1.3}, "perfect crystal": {"r²SCAN": 8.7, "PBEsol": 8.5, "RPBE": 9.0, "spread": 0.5}}}}, "structures": {"of": "Al in place of Si, with one Si vacancy, at the interface, relaxed in r²SCAN", "cell_A": [[9.0347, 0.0, 0.0], [4.4959, 7.8367, 0.0], [-0.1181, 0.2051, 24.6637]], "interface_at_z_A": 12.33, "symbols": "Mo Mo Mo Mo N N N N N N N N N Ta Ta Ta Ta Ta Ta Ta Ta Ta Si Si Si Si Si Si Si Si Mo Mo Mo Mo Mo Mo Mo Mo Mo Mo Mo Mo Mo Mo Mo Mo Mo Mo Mo Mo Ta Ta Ta Ta Ta Ta Ta Ta Ta N N N N N N N N N Ta Ta Ta Ta Ta Ta Ta Ta Ta N N N N N N N N N Ta Ta Ta Ta Ta Ta Ta Ta Ta Si Si Si Si Si Si Si Si Si Si Si Si Si Si Si Si Si Si Si Si Si Si Si Si Si Si Si Si Si Si Si Si Si Si Si Si Si Si Al", "lowest_form_A": [[8.52, 0.36, 24.51], [4.01, 0.33, 24.52], [10.94, 4.19, 24.5], [6.29, 4.3, 24.5], [7.55, 7.9, 20.69], [6.04, 5.26, 20.69], [4.55, 2.67, 20.67], [4.52, 7.89, 20.7], [3.02, 5.26, 20.65], [1.53, 2.68, 20.65], [10.58, 7.89, 20.66], [9.0, 5.3, 20.58], [7.56, 2.65, 20.66], [9.07, 7.04, 22.06], [7.54, 4.37, 22.05], [6.1, 1.79, 22.21], [6.05, 6.99, 22.22], [4.49, 4.33, 22.14], [3.07, 1.87, 22.11], [12.07, 6.96, 22.11], [10.45, 4.49, 22.0], [9.12, 1.79, 22.11], [1.76, 1.58, 24.41], [8.51, 3.01, 24.38], [6.4, 1.42, 0.06], [4.11, 2.88, 24.4], [4.08, 5.66, 24.41], [10.72, 6.9, 24.38], [8.62, 5.54, 24.27], [6.46, 6.65, 0.06], [5.27, 5.99, 2.1], [9.81, 5.98, 2.05], [3.04, 2.06, 2.08], [7.56, 2.09, 2.09], [6.42, 4.01, 4.35], [10.93, 4.02, 4.34], [4.17, 0.09, 4.36], [8.68, 0.1, 4.35], [7.56, 2.03, 6.61], [3.04, 2.03, 6.62], [9.79, 5.95, 6.62], [5.28, 5.96, 6.62], [8.71, 0.07, 8.86], [4.17, 0.07, 8.9], [10.92, 3.97, 8.9], [6.39, 3.95, 8.84], [5.2, 5.92, 11.15], [9.93, 5.92, 11.15], [3.04, 2.09, 11.16], [7.56, 1.9, 11.16], [9.09, 7.09, 13.54], [7.56, 4.47, 13.3], [6.02, 1.85, 13.49], [6.03, 7.1, 13.51], [4.48, 4.43, 13.48], [3.05, 1.77, 13.68], [12.08, 7.11, 13.42], [10.63, 4.44, 13.51], [9.1, 1.86, 13.49], [7.54, 7.89, 15.03], [6.05, 5.32, 14.89], [4.56, 2.71, 14.99], [4.54, 7.94, 14.95], [3.04, 5.32, 14.95], [1.53, 2.71, 14.98], [10.57, 7.94, 14.96], [9.06, 5.32, 14.9], [7.56, 2.71, 14.89], [9.05, 7.04, 16.38], [7.55, 4.44, 16.3], [6.06, 1.83, 16.37], [6.04, 7.04, 16.38], [4.55, 4.44, 16.36], [3.04, 1.82, 16.42], [12.07, 7.06, 16.35], [10.56, 4.44, 16.36], [9.06, 1.83, 16.37], [7.54, 7.9, 17.83], [6.04, 5.3, 17.8], [4.56, 2.69, 17.83], [4.53, 7.91, 17.81], [3.04, 5.31, 17.8], [1.53, 2.69, 17.81], [10.56, 7.92, 17.81], [9.04, 5.3, 17.78], [7.56, 2.69, 17.79], [9.04, 7.03, 19.23], [7.54, 4.42, 19.21], [6.06, 1.8, 19.26], [6.04, 7.03, 19.27], [4.54, 4.42, 19.25], [3.04, 1.8, 19.26], [12.06, 7.03, 19.24], [10.55, 4.42, 19.21], [9.07, 1.8, 19.24], [7.56, 7.31, 2.16], [0.77, 0.77, 2.09], [12.05, 7.3, 2.09], [5.27, 0.75, 2.16], [5.29, 3.39, 2.09], [3.03, 4.68, 2.07], [9.83, 3.38, 2.04], [7.55, 4.68, 2.08], [8.69, 5.32, 4.36], [6.4, 6.62, 4.39], [4.16, 5.32, 4.38], [10.91, 6.61, 4.36], [6.44, 1.41, 4.38], [4.15, 2.7, 4.37], [1.92, 1.42, 4.37], [8.68, 2.71, 4.38], [9.82, 3.34, 6.66], [7.54, 4.64, 6.65], [5.3, 3.34, 6.67], [3.01, 4.63, 6.65], [12.07, 7.27, 6.62], [5.28, 0.72, 6.66], [7.54, 7.26, 6.67], [0.78, 0.73, 6.63], [1.92, 1.37, 8.97], [8.65, 2.68, 8.95], [6.43, 1.36, 8.91], [4.17, 2.68, 8.97], [4.16, 5.28, 8.9], [10.89, 6.56, 8.84], [8.65, 5.28, 9.01], [6.4, 6.55, 8.94], [0.83, 0.65, 11.2], [12.05, 7.2, 10.9], [5.25, 0.64, 11.21], [5.58, 3.42, 11.25], [3.02, 4.63, 11.2], [9.54, 3.47, 11.24], [7.58, 6.9, 11.2]], "top_of_the_easiest_route_A": [[8.52, 0.36, 24.51], [4.01, 0.33, 24.52], [10.94, 4.19, 24.5], [6.29, 4.3, 24.5], [7.55, 7.9, 20.69], [6.04, 5.26, 20.69], [4.55, 2.67, 20.67], [4.52, 7.89, 20.7], [3.02, 5.26, 20.65], [1.53, 2.68, 20.65], [10.58, 7.89, 20.66], [9.0, 5.3, 20.58], [7.56, 2.65, 20.66], [9.07, 7.04, 22.06], [7.54, 4.37, 22.05], [6.1, 1.79, 22.21], [6.05, 6.99, 22.22], [4.49, 4.33, 22.14], [3.07, 1.87, 22.11], [12.07, 6.96, 22.11], [10.45, 4.49, 22.0], [9.12, 1.79, 22.11], [1.76, 1.58, 24.41], [8.51, 3.01, 24.38], [6.4, 1.42, 0.06], [4.11, 2.88, 24.4], [4.08, 5.66, 24.41], [10.72, 6.9, 24.38], [8.62, 5.54, 24.27], [6.46, 6.65, 0.06], [5.28, 5.99, 2.09], [9.82, 5.98, 2.04], [3.05, 2.07, 2.06], [7.57, 2.09, 2.08], [6.44, 4.01, 4.33], [10.95, 4.03, 4.32], [4.19, 0.09, 4.34], [8.7, 0.11, 4.33], [7.58, 2.04, 6.59], [3.04, 2.04, 6.56], [9.83, 5.97, 6.58], [5.33, 5.97, 6.57], [8.75, 0.14, 8.87], [4.2, 0.0, 8.91], [10.88, 4.01, 8.86], [6.53, 3.98, 8.85], [5.33, 5.9, 11.14], [9.82, 5.96, 11.15], [3.21, 2.12, 11.14], [7.58, 1.96, 11.16], [9.04, 7.1, 13.52], [7.54, 4.44, 13.39], [5.97, 1.82, 13.49], [6.01, 7.05, 13.52], [4.46, 4.41, 13.48], [2.98, 1.78, 13.64], [12.09, 7.09, 13.41], [10.62, 4.44, 13.54], [9.05, 1.83, 13.52], [7.53, 7.88, 15.02], [6.02, 5.31, 14.92], [4.52, 2.7, 14.98], [4.51, 7.92, 14.96], [3.03, 5.31, 14.96], [1.5, 2.71, 15.0], [10.54, 7.94, 14.95], [9.05, 5.32, 14.92], [7.54, 2.69, 14.91], [9.04, 7.04, 16.38], [7.54, 4.43, 16.33], [6.04, 1.82, 16.37], [6.02, 7.03, 16.39], [4.53, 4.43, 16.37], [3.02, 1.81, 16.41], [12.05, 7.05, 16.36], [10.55, 4.43, 16.37], [9.05, 1.82, 16.38], [7.52, 7.9, 17.83], [6.03, 5.29, 17.81], [4.54, 2.68, 17.82], [4.52, 7.9, 17.82], [3.03, 5.3, 17.8], [1.52, 2.68, 17.82], [10.55, 7.91, 17.81], [9.03, 5.29, 17.79], [7.54, 2.68, 17.8], [9.04, 7.03, 19.23], [7.54, 4.42, 19.21], [6.05, 1.8, 19.26], [6.03, 7.03, 19.27], [4.53, 4.42, 19.25], [3.03, 1.8, 19.26], [12.06, 7.02, 19.24], [10.55, 4.42, 19.22], [9.06, 1.8, 19.24], [7.57, 7.31, 2.16], [0.78, 0.77, 2.09], [12.06, 7.3, 2.09], [5.28, 0.76, 2.15], [5.3, 3.39, 2.09], [3.04, 4.68, 2.06], [9.84, 3.38, 2.05], [7.56, 4.69, 2.08], [8.71, 5.33, 4.34], [6.41, 6.62, 4.39], [4.17, 5.32, 4.38], [10.94, 6.62, 4.36], [6.45, 1.42, 4.39], [4.16, 2.71, 4.36], [1.94, 1.42, 4.37], [8.7, 2.71, 4.37], [9.85, 3.35, 6.62], [7.56, 4.65, 6.6], [5.3, 3.35, 6.68], [3.06, 4.64, 6.7], [12.12, 7.25, 6.64], [5.28, 0.77, 6.68], [7.57, 7.29, 6.65], [0.81, 0.74, 6.63], [2.03, 1.43, 8.93], [8.73, 2.63, 8.89], [6.41, 1.41, 8.88], [4.2, 4.25, 9.13], [10.98, 6.56, 8.8], [8.72, 5.34, 8.81], [6.38, 6.6, 8.86], [7.59, 7.25, 11.23], [0.84, 0.67, 11.19], [12.09, 7.19, 10.85], [5.35, 0.67, 11.14], [5.46, 3.32, 11.2], [2.99, 4.73, 11.25], [7.62, 4.66, 10.87], [9.8, 3.3, 11.21]]}, "run_times": ["search for forms and paths on the learned potential PET-MAD (134 atoms): 1,985 s on 16 vCPUs (AMD EPYC).", "r²SCAN relaxations of forms, paths and saddles in the DFT code, 28 runs (134 atoms): 12 to 206 s each on one H100.", "force constants on the learned potential PET-MAD, from which DFT's optimiser starts, 24 runs (134 atoms): 39 to 195 s each on 8 vCPUs (AMD EPYC, Intel Xeon).", "search for forms and paths on the learned potential PET-MAD, 14 runs (80 to 134 atoms): 3 to 327 s each on 8 vCPUs (AMD EPYC, Intel Xeon).", "r²SCAN relaxations of forms, paths and saddles in the DFT code, 8 runs (80 to 134 atoms): 156 to 4,768 s each on 8 vCPUs (AMD EPYC 9755, Intel Xeon 6975P-C).", "r²SCAN single point, with a search for lower electronic states, in the DFT code, 13 runs (134 to 432 atoms): 43 to 69 s each on one H100.", "PBEsol stresses of the perfect crystal, for its lattice, in the DFT code (3 atoms): 20 s on 16 vCPUs (AMD EPYC).", "PBEsol single point, with a search for lower electronic states, in the DFT code, 6 runs (134 to 432 atoms): 22 to 35 s each on one H100.", "RPBE stresses of the perfect crystal, for its lattice, in the DFT code (3 atoms): 19 s on 16 vCPUs (AMD EPYC).", "RPBE single point, with a search for lower electronic states, in the DFT code, 6 runs (134 to 432 atoms): 21 to 32 s each on one H100.", "r²SCAN single point, with a search for lower electronic states, in the DFT code (135 atoms): 53 s on one H200.", "PBEsol single point, with a search for lower electronic states, in the DFT code (135 atoms): 27 s on one H200.", "RPBE single point, with a search for lower electronic states, in the DFT code (135 atoms): 31 s on one H200.", "r²SCAN single point, with a search for lower electronic states, in the DFT code, 9 runs (80 to 81 atoms): 231 to 820 s each on 8 vCPUs (AMD EPYC, AMD EPYC 9755, Intel Xeon).", "PBEsol single point, with a search for lower electronic states, in the DFT code, 6 runs (80 to 81 atoms): 78 to 202 s each on 8 vCPUs (AMD EPYC, AMD EPYC 9755).", "RPBE single point, with a search for lower electronic states, in the DFT code, 6 runs (80 to 81 atoms): 99 to 244 s each on 8 vCPUs (AMD EPYC, AMD EPYC 9755).", "r²SCAN relaxation (80 atoms): 84 s on 8 vCPUs (AMD EPYC 9755).", "rev-vdW-DF2 stresses of the perfect crystal, for its lattice, in the DFT code (3 atoms): 36 s on 16 vCPUs (Intel Xeon).", "rev-vdW-DF2 single point, with a search for lower electronic states, in the DFT code, 2 runs (80 to 81 atoms): 112 to 160 s each on 8 vCPUs (AMD EPYC, AMD EPYC 9755).", "r²SCAN relaxation (431 atoms): 20 s on one H100.", "rev-vdW-DF2 single point, with a search for lower electronic states, in the DFT code, 2 runs (431 to 432 atoms): 23 to 34 s each on one H100."]}